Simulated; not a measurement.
{"formula": "InGa4Al", "space_group": "C2/m", "property": "orbital make-up of the electronic states", "method": {"name": "r²SCAN, with Löwdin's projections of the states", "program": "our DFT code", "known_error": "In our tests on 61 crystals, our DFT code and VASP agreed within 0.05 eV on a centre and 1 point on a share nine times in ten, but another choice of orbitals often changes a share by 10 to 60% of itself, and typically moves a centre by 0.1 eV, or by 0.3 for an early metal's d and 0.7 for a metal's p."}, "notes": ["Our DFT code projects the states on free atoms' orbitals, made orthogonal by Löwdin's method, and our own script averages over energy, so counts and shares are approximate.", "A shell's centre is the mean energy of the middle 80% of its filled states, over all its element's atoms, and its marks are the means around their 10% and 90% points. Its count includes its share of the bonds, so a formally empty shell has one too.", "Energies are from the Fermi level, and states are counted down to −17 eV. A shell may have gaps between its marks, so its centre is a mean and needn't be a level. Weight in a distant band can pull a mark far out, and the centre too.", "Densities of states are of both spins, and are converged to about 5%, except beside narrow peaks and in dips. Those at the Fermi level are averaged over about 0.1 eV, so beside a steep edge they take in its tail.", "The rest of the states lies in shells that aren't named, such as most elements' outer s, or in no orbital, as between the atoms.", "These states are calculated without spin–orbit coupling, which would split In 5p."], "structure": {"cell": {"a": 6.754, "b": 4.815, "c": 7.444, "beta": 99.79}, "sites": [["In", "2a", 0, 0, 0], ["Ga", "4i", 0.3194, 0, 0.7734], ["Ga", "4i", 0.3429, 0, 0.3484], ["Al", "2c", 0, 0, 0.5]], "relaxed_in": "r²SCAN", "starting_structure": "a calculated one from the Alexandria database"}, "values": {"filled_shells": {"In 5s": {"electrons_per_atom": 1.3, "centre_eV": -4.29, "lower_mark_eV": -8.2, "upper_mark_eV": -0.9}, "In 5p": {"electrons_per_atom": 1.5, "centre_eV": -3.79, "lower_mark_eV": -8.9, "upper_mark_eV": -0.6}, "Ga 4s": {"electrons_per_atom": 1.2, "centre_eV": -5.7, "lower_mark_eV": -9.9, "upper_mark_eV": -1.4}, "Ga 4p": {"electrons_per_atom": 2.0, "centre_eV": -3.78, "lower_mark_eV": -8.6, "upper_mark_eV": -0.6}, "Al 3p": {"electrons_per_atom": 1.8, "centre_eV": -4.54, "lower_mark_eV": -9.4, "upper_mark_eV": -0.7}}, "states_at_the_fermi_level_per_eV_per_atom": 0.36, "mean_states_per_eV_per_atom_in_ranges_from_the_fermi_level": {"−1.5 to 0 eV": 0.4, "−0.3 to 0 eV": 0.37, "0 to 0.3 eV": 0.36, "0 to 1.5 eV": 0.38}, "shares_at_the_fermi_level_percent": {"Ga 4p": 54, "Ga 4s": 14, "In 5p": 10, "Al 3p": 10, "In 5s": 6, "the rest": 5}, "states_at_the_fermi_level_per_eV_per_atom_of_its_element": {"In 5s": 0.12, "In 5p": 0.23, "Ga 4s": 0.077, "Ga 4p": 0.3, "Al 3p": 0.22}}, "ground_state": {"method": "r²SCAN", "program": "our DFT code", "energy_above_hull_meV_per_atom": 110, "magnetic_order": "none"}, "notes_on_the_results": {"notes": ["Within 1.5 eV of the Fermi level the density of states, per eV and atom and averaged over about 0.1 eV, is highest (0.46) at the upper end of that range. Within 1.5 eV of the Fermi level it is lowest (0.32) at +0.60 eV."]}, "run_times": {"this_property": ["Our DFT code, r²SCAN single point with density of states (6 atoms, 405 k-points, 2,601-point k-mesh for the density of states): 20 s on 16 vCPUs (AMD EPYC)."]}}